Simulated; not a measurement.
{"molecule": "Mo(acac)2", "what": "How bis(acetylacetonato)molybdenum ionises, takes up an electron and breaks into ions, in the gas", "formula": "C10H14MoO4", "ligands": {"acac": "acetylacetonato"}, "about": "Each species is calculated as one molecule in vacuum, in its lowest form found. Molecules are chosen to fill series, and some have never been made.", "series": ["The ions of M(acac)2, in the gas", "The ions of MoX2, in the gas", "The ions of MoOₙ(acac)2, in the gas", "The ions of Mo(acac)ₙ, in the gas", "Ions by the loss of acac from M(acac)2, in the gas", "Ions by the loss of X from MoX2, in the gas", "Ions by the loss of acac from MoOₙ(acac)2, in the gas", "Ions by the loss of acac from Mo(acac)ₙ, in the gas"], "method": {"program": "PySCF 2.15.1, with density fitting. Our own code converges most of its orbitals, by direct minimisation, moves the atoms, and does some of its sums in a faster order.", "structures": "Relaxed in ωB97X-D3(BJ) and def2-TZVP (def2-SVP on C and H past 12 atoms), with core potentials beyond Kr, and with diffuse s and p functions for an anion. Differences of its forces gave the harmonic vibrations. Hirshfeld's charges and spins rest on spherical, spin-restricted Hartree–Fock atoms in their ground configurations, with fractional fillings.", "search": "A neutral's shapes, conformers and spins were searched with the learned potential OrbMol-v2, and then with DFT. Each ion was relaxed in its likely spins, first in def2-SVP, from the neutral's structure, from forms that the potential proposed and, with up to 8 atoms, from stretched and bent ones. It's the lowest form that any start reached, even if its bonds changed. Other isomers weren't searched for, and may lie lower.", "energies": "Differences of single points on those structures, with all electrons and scalar relativity (X2C), in x2c-TZVPPall with diffuse s, p and d functions (on H, x2c-TZVPall with a diffuse s). Each electronic state is the lowest found in ωB97X-D3(BJ), and the other methods start from it. Open shells are unrestricted, and so is a singlet where that was found to lower it. The main method is ωB97M-V, whose VV10 term is added after convergence, and B2GP-PLYP is a double hybrid. Each species has the spin that is lowest in ωB97M-V, unless all three other functionals put another lower. PBE0, and r²SCAN more so, tend to spread a hole or an extra electron too widely, which makes such ions too stable. An anion counts only if it holds its electron, in ωB97M-V and at its own structure, since the energy of one that doesn't depends on the basis.", "shared_terms": "Every method's value includes the same spin–orbit shift, from two-component X2C with Boettger's screening, in a split-valence basis, with 30% exact and 70% non-collinear Slater exchange, whose spin part is scaled where a transition metal's spin would otherwise change. In tests that scaling itself lowered a state by up to 0.14 eV (2% of an ionisation energy), and which states had it isn't recorded. The shift can also miss much of a degenerate level's lowering, which matters most in small radicals of heavy metals. Adiabatic values and thresholds are for 0 K, with the same unscaled zero-point energies. Vertical ones have none. An affinity is positive where the anion lies below the neutral.", "neutrals_whose_search_was_refined_in_PBE0-D3(BJ)_in_dft": ["Mo(acac)2", "acac"]}, "checks_against_measurements": ["On 24 measured vertical ionisation energies of transition metals' compounds (d⁰ and d¹⁰ halides and oxides, metallocenes and two carbonyls), ωB97M-V is off by a mean of 0.22 eV (2.3%), which passes the limit of 5% that was set beforehand, as do its trends. It had no case like this one, so this counts as unchecked.", "On 23 measured adiabatic ionisation energies of transition metals' compounds (small oxides, carbonyls, Cp compounds and three monofluorides), ωB97M-V is off by a mean of 0.22 eV (2.9%), which passes the limit of 5% that was set beforehand, as do its trends. It had no case like this one, so this counts as unchecked.", "On 36 measured adiabatic electron affinities of transition metals' compounds (mostly oxides and carbonyls, with only two halides), ωB97M-V is off by a mean of 0.20 eV (9.8%), which passes the limit of 12% that was set beforehand, as do its trends. It had no case like this one, so this counts as unchecked.", "On 14 measured vertical detachment energies (two thirds of them of metal halides' closed-shell anions), ωB97M-V is off by a mean of 0.13 eV (2.7%), but that is too few to judge. It gave no value for 1 more. Its mean signed error is -2.0%, and its largest is 0.22 eV. Its differences between related molecules are 17% off, and 5 of the 5 that are clearly not zero have the right sign. The other methods' mean errors are PBE0-D3(BJ) 11.1% on 14, r²SCAN-D4 15.0% on 14, B2GP-PLYP-D3(BJ) 5.4% on 14, CCSD(T) 1.2% on 14.", "On 16 measured thresholds of dissociative ionisation (of halomethanes, three hydrides and three carbonyls), ωB97M-V is off by a mean of 0.25 eV (2.1%), which passes the limit of 3% that was set beforehand, as do its trends. It had no case like this one, so this counts as unchecked.", "Vertical affinities and the other thresholds have no check of their own."], "check_of_the_search": "120 of these molecules, of up to 25 atoms, were drawn at random and calculated again from other starts, with twice the search. Of 63 main-group ones, 59 kept their ionisation energies and adiabatic affinity within 0.05 eV (about 0.5% of an ionisation energy), and in 1 a value changed by over 0.2 eV or only one search found the ion. Of 57 with a transition metal, 54 kept their ionisation energies and adiabatic affinity within 0.05 eV (about 0.5% of an ionisation energy), and in none a value changed by over 0.2 eV or only one search found the ion.", "check_in_a_second_code": "Psi4 1.11 repeated ωB97M-V's single points for 56 small molecules drawn at random, from its own first guess and with no search for the electronic state. Of 99 adiabatic ionisation energies and affinities, 88 agree within 0.02 eV (about 0.2% of an ionisation energy, or 1% of an affinity), and 9 differ by over 0.1 eV. In 8 of those Psi4's total energies are the higher, as they would be if it stopped in a higher state. The median difference is 0.3 meV. ", "doubts": ["Some of these results are doubtful; see the notes after them."], "ionisation": {"vertical_ionisation_energy": {"eV": {"ωB97M-V": 6.43, "PBE0-D3(BJ)": 6.47, "r²SCAN-D4": 6.34, "B2GP-PLYP-D3(BJ)": 6.5}, "agreement": "They agree on its sign, and span 0.16 eV (2% of ωB97M-V's).", "of_which_eV": {"spin–orbit": -0.04}}, "adiabatic_ionisation_energy": {"eV": {"ωB97M-V": 5.93, "PBE0-D3(BJ)": 5.86, "r²SCAN-D4": 5.79, "B2GP-PLYP-D3(BJ)": 5.88}, "agreement": "They agree on its sign, and span 0.14 eV (2% of ωB97M-V's).", "of_which_eV": {"zero-point": 0.01, "spin–orbit": -0.01}}, "the_ion's_relaxation_from_the_neutral's_structure_in_ωB97M-V_eV": -0.54, "the_orbital_that_is_emptied_in_ωB97M-V": {"percent_on": {"Mo 4d": 77, "O 2p": 14}, "rms_radius_Å": 1.4, "without_that_electron_it_is_a": "quartet"}}, "attachment": {"vertical_electron_affinity": {"eV": {"ωB97M-V": 0.1, "PBE0-D3(BJ)": 0.49, "r²SCAN-D4": 0.69, "B2GP-PLYP-D3(BJ)": 0.05}, "agreement": "They leave its sign open, as one is within 0.05 eV of zero, and span 0.64 eV (640% of ωB97M-V's).", "of_which_eV": {"spin–orbit": 0.0}}, "adiabatic_electron_affinity": {"the_ion_is": "rearranged", "eV": {"ωB97M-V": 0.54, "PBE0-D3(BJ)": 0.57, "r²SCAN-D4": 0.71, "B2GP-PLYP-D3(BJ)": 0.6}, "agreement": "They agree on its sign, and span 0.17 eV (31% of ωB97M-V's).", "of_which_eV": {"zero-point": 0.07, "spin–orbit": 0.0}}, "anion's_vertical_detachment_energy": {"the_ion_is": "rearranged", "eV": {"ωB97M-V": 1.59, "PBE0-D3(BJ)": 1.58, "r²SCAN-D4": 1.48, "B2GP-PLYP-D3(BJ)": 1.49}, "agreement": "They agree on its sign, and span 0.11 eV (7% of ωB97M-V's).", "of_which_eV": {"spin–orbit": 0.0}}, "the_ion's_relaxation_from_the_neutral's_structure_in_ωB97M-V_eV": -0.36, "the_extra_electron's_orbital_in_the_relaxed_anion_in_ωB97M-V": {"percent_on": {"Mo 4d": 73, "O 2p": 20}, "rms_radius_Å": 1.5, "without_that_electron_it_is_a": "triplet"}, "notes": ["Mo(acac)2⁻ has 1 new Mo–C contact at a bonding distance (2.08 Å).", "A spectrum is unlikely to show the adiabatic value, since that form is so unlike the neutral, and a barrier may lie between them.", "In the search's def2-SVP, the lowest form with the neutral's bonds is a quartet 0.2 eV higher, which may not be a minimum."]}, "breaking": {"a_threshold_is": "The least energy that an electron has to bring, for two parts at rest in their lowest forms. An ion can appear later than that, since no barrier or rate of breaking is calculated, and attachment happens only at the molecule's resonances, which aren't calculated either. A negative threshold means that the step gives out energy. To break a bond into neutrals or an ion pair, an electron usually has to excite the molecule first, which can take several eV more than the energy given. Only the breaks that are listed were calculated, and another, such as one within a ligand or the loss of H2 or HX, may need less.", "breaks": [{"parts": [{"species": "Mo(acac)", "name": "(acetylacetonato)molybdenum", "spins": {"Mo(acac)": "sextet", "Mo(acac)⁺": "quintet", "Mo(acac)⁻": "quintet"}, "in_ωB97M-V_eV": {"adiabatic ionisation energy": 5.31, "adiabatic electron affinity": 0.71}}, {"species": "acac", "name": "the neutral radical of the acetylacetonato ligand", "spins": {"acac": "doublet", "acac⁺": "singlet", "acac⁻": "singlet"}, "in_ωB97M-V_eV": {"adiabatic ionisation energy, to acac⁺ (rearranged)": 8.28, "adiabatic electron affinity": 2.71}, "notes": ["acac⁺ has 1 new O–C contact at a bonding distance (1.54 Å).", "In the search's def2-SVP, the lowest form with the neutral's bonds is a triplet 1.3 eV higher, which may not be a minimum."]}], "thresholds": [{"bond dissociation energy at 0 K": "Mo(acac)2 → Mo(acac) + acac", "eV": {"ωB97M-V": 5.49, "PBE0-D3(BJ)": 5.46, "r²SCAN-D4": 5.43, "B2GP-PLYP-D3(BJ)": 5.76}, "agreement": "They agree on its sign, and span 0.33 eV (6% of ωB97M-V's).", "of_which_eV": {"zero-point": -0.13, "spin–orbit": 0.0}}, {"dissociative ionisation": "e⁻ + Mo(acac)2 → Mo(acac)⁺ + acac + 2 e⁻", "eV": {"ωB97M-V": 10.79, "PBE0-D3(BJ)": 10.76, "r²SCAN-D4": 10.78, "B2GP-PLYP-D3(BJ)": 11.0}, "agreement": "They agree on its sign, and span 0.24 eV (2% of ωB97M-V's).", "of_which_eV": {"zero-point": -0.11, "spin–orbit": 0.0}, "dissociation_energy_of_Mo(acac)2⁺_into_these_in_ωB97M-V_eV": 4.86}, {"dissociative ionisation": "e⁻ + Mo(acac)2 → Mo(acac) + acac⁺ (rearranged) + 2 e⁻", "eV": {"ωB97M-V": 13.77, "PBE0-D3(BJ)": 13.83, "r²SCAN-D4": 13.85, "B2GP-PLYP-D3(BJ)": 14.07}, "agreement": "They agree on its sign, and span 0.30 eV (2% of ωB97M-V's).", "of_which_eV": {"zero-point": -0.1, "spin–orbit": 0.0}, "dissociation_energy_of_Mo(acac)2⁺_into_these_in_ωB97M-V_eV": 7.84}, {"dissociative attachment": "e⁻ + Mo(acac)2 → Mo(acac)⁻ + acac", "eV": {"ωB97M-V": 4.78, "PBE0-D3(BJ)": 4.56, "r²SCAN-D4": 4.47, "B2GP-PLYP-D3(BJ)": 5.03}, "agreement": "They agree on its sign, and span 0.56 eV (12% of ωB97M-V's).", "of_which_eV": {"zero-point": -0.19, "spin–orbit": 0.0}, "dissociation_energy_of_Mo(acac)2⁻_into_these_in_ωB97M-V_eV": 5.32}, {"dissociative attachment": "e⁻ + Mo(acac)2 → Mo(acac) + acac⁻", "eV": {"ωB97M-V": 2.77, "PBE0-D3(BJ)": 2.77, "r²SCAN-D4": 2.72, "B2GP-PLYP-D3(BJ)": 2.95}, "agreement": "They agree on its sign, and span 0.23 eV (8% of ωB97M-V's).", "of_which_eV": {"zero-point": -0.12, "spin–orbit": 0.0}, "dissociation_energy_of_Mo(acac)2⁻_into_these_in_ωB97M-V_eV": 3.31}, {"ion pair": "e⁻ + Mo(acac)2 → Mo(acac)⁺ + acac⁻ + e⁻", "eV": {"ωB97M-V": 8.08, "PBE0-D3(BJ)": 8.08, "r²SCAN-D4": 8.07, "B2GP-PLYP-D3(BJ)": 8.19}, "agreement": "They agree on its sign, and span 0.12 eV (1% of ωB97M-V's).", "of_which_eV": {"zero-point": -0.1, "spin–orbit": 0.0}}]}], "notes": ["In ωB97M-V the lowest dissociative ionisation here is e⁻ + Mo(acac)2 → Mo(acac)⁺ + acac + 2 e⁻, at 10.79 eV. It's the lowest in the other methods too.", "In ωB97M-V the lowest dissociative attachment here is e⁻ + Mo(acac)2 → Mo(acac) + acac⁻, at 2.77 eV. It's the lowest in the other methods too."]}, "structures": [{"species": "Mo(acac)2", "spin": "quintet", "⟨S²⟩_in_ωB97M-V": 6.01, "spins_relaxed": ["singlet", "triplet", "quintet"], "in_ωB97X-D3(BJ)": {"parts": [{"part": "Mo", "count": 1, "Hirshfeld_charge_e": 0.48, "Hirshfeld_spin": 3.53}, {"part": "acac", "count": 2, "distances_Å": {"Mo–O": [2.09, 2.09]}, "Hirshfeld_charge_e": -0.24, "Hirshfeld_spin": 0.24}], "angles_degrees": {"O–Mo–O": [87, 93, 180]}, "zero_point_energy_eV": 6.178, "atoms_Å": "Mo 0.000 0.000 0.000; C 3.650 2.449 0.171; C 2.554 1.610 -0.440; O 1.682 1.181 0.383; C 2.561 1.363 -1.826; C 1.605 0.602 -2.524; C 1.743 0.421 -4.017; O 0.594 0.027 -2.004; H 3.196 3.316 0.676; H 4.380 2.798 -0.571; H 4.164 1.857 0.944; H 3.376 1.797 -2.407; H 1.804 -0.655 -4.242; H 0.835 0.804 -4.509; H 2.625 0.932 -4.425; C -1.743 -0.421 4.017; C -1.604 -0.602 2.525; O -0.594 -0.028 2.004; C -2.561 -1.363 1.826; C -2.554 -1.610 0.440; C -3.650 -2.449 -0.171; O -1.682 -1.181 -0.383; H -1.804 0.655 4.241; H -2.626 -0.931 4.425; H -0.836 -0.804 4.509; H -3.375 -1.797 2.407; H -4.380 -2.798 0.571; H -4.165 -1.856 -0.943; H -3.196 -3.316 -0.676"}}, {"species": "Mo(acac)2⁺", "spin": "quartet", "⟨S²⟩_in_ωB97M-V": 3.76, "spins_relaxed": ["doublet", "quartet", "sextet"], "electronic_energies_of_other_low_spins_over_this_one_eV": {"doublet": {"ωB97M-V": 0.51, "PBE0-D3(BJ)": 0.56, "r²SCAN-D4": 0.44, "B2GP-PLYP-D3(BJ)": 0.55}}, "starts_relaxed": {"by the learned potential": 44, "by DFT": 7}, "in_ωB97X-D3(BJ)": {"parts": [{"part": "Mo", "count": 1, "Hirshfeld_charge_e": 0.81, "Hirshfeld_spin": 2.58}, {"part": "acac", "count": 2, "distances_Å": {"Mo–O": [1.987, 1.987]}, "Hirshfeld_charge_e": 0.1, "Hirshfeld_spin": 0.21}], "angles_degrees": {"O–Mo–O": [85, 123]}, "zero_point_energy_eV": 6.185, "atoms_Å": "Mo 0.000 0.000 0.000; C 3.320 2.672 -0.707; C 2.514 1.425 -0.883; O 1.428 1.371 -0.174; C 2.913 0.404 -1.750; C 2.185 -0.774 -1.939; C 2.644 -1.845 -2.876; O 1.070 -1.025 -1.325; H 2.696 3.542 -0.966; H 4.226 2.670 -1.324; H 3.594 2.775 0.355; H 3.840 0.533 -2.307; H 2.766 -2.784 -2.314; H 1.863 -2.018 -3.633; H 3.588 -1.585 -3.370; C -1.720 -1.511 3.664; C -1.737 -0.857 2.319; O -0.578 -0.753 1.746; C -2.922 -0.397 1.737; C -2.975 0.218 0.483; C -4.262 0.697 -0.108; O -1.926 0.417 -0.255; H -1.058 -0.939 4.332; H -2.722 -1.578 4.105; H -1.290 -2.520 3.566; H -3.852 -0.524 2.289; H -5.116 0.510 0.554; H -4.182 1.775 -0.316; H -4.423 0.191 -1.073"}}, {"species": "Mo(acac)2⁻", "spin": "quartet", "⟨S²⟩_in_ωB97M-V": 3.79, "spins_relaxed": ["doublet", "quartet", "sextet"], "electronic_energies_of_other_low_spins_over_this_one_eV": {"doublet": {"ωB97M-V": 0.11, "PBE0-D3(BJ)": -0.02, "r²SCAN-D4": -0.15, "B2GP-PLYP-D3(BJ)": 0.04, "note": "This is a mixture of spins (⟨S²⟩ is 1.48 in ωB97M-V), so the pure doublet's gap may differ much."}}, "starts_relaxed": {"by the learned potential": 60, "by DFT": 6}, "in_ωB97X-D3(BJ)": {"parts": [{"part": "Mo", "count": 1, "Hirshfeld_charge_e": 0.5, "Hirshfeld_spin": 2.62}, {"part": "acac", "count": 1, "distances_Å": {"Mo–O": [2.005, 2.074]}, "Hirshfeld_charge_e": -1.07, "Hirshfeld_spin": 0.17}, {"part": "acac", "count": 1, "distances_Å": {"Mo–O": [2.148, 2.159]}, "Hirshfeld_charge_e": -0.43, "Hirshfeld_spin": 0.21}], "angles_degrees": {"O–Mo–O": [84, 88, 90, 97, 169, 172]}, "zero_point_energy_eV": 6.103, "atoms_Å": "Mo 0.000 0.000 0.000; C -0.283 1.800 -2.606; C 0.643 0.988 -1.717; O 1.040 1.621 -0.560; C 1.684 0.156 -2.410; C 1.987 -1.024 -1.815; C 3.060 -1.977 -2.287; O 1.328 -1.418 -0.725; H -0.807 1.151 -3.329; H 0.283 2.560 -3.183; H -1.031 2.330 -1.994; H 2.217 0.506 -3.305; H 3.832 -2.091 -1.506; H 2.624 -2.975 -2.462; H 3.539 -1.624 -3.213; C -2.624 -2.874 2.203; C -2.118 -1.537 1.690; O -1.078 -1.598 0.972; C -2.821 -0.365 2.040; C -2.450 0.947 1.662; C -3.301 2.112 2.133; O -1.452 1.261 0.956; H -1.831 -3.349 2.801; H -3.535 -2.780 2.811; H -2.823 -3.533 1.343; H -3.709 -0.477 2.664; H -4.154 1.795 2.750; H -2.670 2.807 2.710; H -3.671 2.663 1.253"}}], "notes_on_the_results": {"doubts": ["The methods disagree on the spin of Mo(acac)2⁻: the doublet is lower in PBE0-D3(BJ) and r²SCAN-D4, by up to 0.15 eV. The relaxed Mo(acac)2⁻ is taken as the quartet in every method.", "The methods disagree on the spin of Mo(acac): the quartet is lower in PBE0-D3(BJ) and r²SCAN-D4, by up to 0.12 eV. The relaxed Mo(acac) is taken as the sextet in every method.", "The methods disagree on the spin of Mo(acac)⁻: the septet is lower in ωB97M-V, by up to 0.02 eV. The relaxed Mo(acac)⁻ is taken as the quintet in every method.", "The triplet of Mo(acac)⁻ lies too close to its quintet to be sure of its spin.", "In ωB97M-V, Mo(acac)⁻ is a mixture of spins (⟨S²⟩ is 6.79, against 6.00 for a pure quintet), and no energy is corrected for that.", "In r²SCAN-D4, Mo(acac)2⁺ at the neutral's structure slid away from the electronic state that it started in.", "In ωB97M-V, Mo(acac)2⁻ at the neutral's structure is a mixture of spins (⟨S²⟩ is 4.29, against 3.75 for a pure quartet), and no energy is corrected for that."]}, "run_times": ["ωB97X-D3(BJ) relaxations of a neutral species, with its vibrations, and its single points in four functionals and with spin–orbit coupling, and its ions at that structure, its Hartree–Fock orbitals and its dipole in small fields, in PySCF (29 atoms): 9,763 s on 16 vCPUs (AMD EPYC).", "search over the ions' shapes, conformers and spins, with the learned potential OrbMol-v2, 3 runs (14 to 29 atoms): 83 to 359 s each on 4 vCPUs (AMD EPYC).", "ωB97X-D3(BJ) relaxations of a cation, with its vibrations, and its single points in four functionals and with spin–orbit coupling, in PySCF (29 atoms): 6,808 s on 16 vCPUs (AMD EPYC).", "ωB97X-D3(BJ) relaxations of an anion, with its vibrations, and its single points in four functionals and with spin–orbit coupling, in PySCF (29 atoms): 9,412 s on 16 vCPUs (AMD EPYC).", "search over shapes, conformers and spins, with the learned potential OrbMol-v2 (15 atoms): 80 s on 4 vCPUs (AMD EPYC).", "ωB97X-D3(BJ) relaxations of a neutral species, with its vibrations, and its single points in four functionals and with spin–orbit coupling, and its ions at that structure, its Hartree–Fock orbitals and its dipole in small fields, in PySCF, 2 runs (14 to 15 atoms): 653 to 1,615 s each on 8 vCPUs (AMD EPYC).", "ωB97X-D3(BJ) relaxations of a cation, with its vibrations, and its single points in four functionals and with spin–orbit coupling, in PySCF, 2 runs (14 to 15 atoms): 431 to 1,058 s each on 8 vCPUs (AMD EPYC, Intel Xeon).", "ωB97X-D3(BJ) relaxations of an anion, with its vibrations, and its single points in four functionals and with spin–orbit coupling, in PySCF, 2 runs (14 to 15 atoms): 517 to 2,644 s each on 8 vCPUs (Intel Xeon)."]}